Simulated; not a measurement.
{"material": "amorphous SiO₂/largely crystalline HfO₂ with an oxide layer of 50% Ga and 50% In", "family": "dipole layers between amorphous silica and largely crystalline hafnia", "design": {"dopant": "Ga", "codopant": "In", "share": 50}, "added_cations_1e14_per_cm2": {"Ga": 3.63, "In": 3.63}, "method": "Learned potentials made this structure. NEP89 quenched the two films, and PET-MAD relaxed them, and then, with every mass set to 25 u, melted the middle of the stack at 5000 K, held it at 3200 K for 4.5 ps, cooled it to 1400 K in 9 ps and then to 100 K, and relaxed it. r²SCAN at 500 eV (PAW, Γ point, dipole correction) then relaxed it for up to 12 steps, towards 0.12 eV/Å. Atoms tagged 0 stayed where the potentials put them, and those tagged 2 moved as one body. The undoped stacks' and crystalline oxides' values were calculated beforehand in the DFT code, with the same PAW files. A threshold shift is the vacuum step of a blank, which is the same stack with a layer of HfO₂, less this stack's.", "check_against_measurements": "This method missed its check: for six elements, differences between mean shifts were 0.32 V off, where 0.25 was allowed and predicting no change gives 0.44. That supports a large change's direction, and not its size. The other quantities are unchecked. No measured shift was compared for Ga. No measured shift was compared for In.", "limits": "There is no silicon channel, gate metal or fixed charge, and the layer was put at the interface by hand. The potentials have no explicit long-range electrostatics. PET-MAD's energies favour large dipoles more than r²SCAN's do, so it probably exaggerates differences between layers. The slab's free faces can set its gap. The melt's height is fixed by an assumed volume for each oxide, which the added thickness mostly repeats.", "note": "This is one small glass. Its step scatters from glass to glass by 0.6 to 1.2 V, depending on the layer, so only the mean of many is a prediction. A state's shares are as the DFT code divides it among the atoms, and another division would give other shares.", "zero_of_the_shifts": "The blank only adds HfO₂ to HfO₂, which should shift nothing, yet its vacuum step lies 0.26 ± 0.05 V from that of the stack with no layer, for an unknown cause. So the zero of these shifts is unsure by about that much, and those from the blank were mostly more negative than the measured ones. This layer's mean shift is negative from the blank and positive from the stack with no layer, so the calculation doesn't show which way it moves a threshold.", "threshold_shift_of_all_cells_V": {"mean": -0.091, "standard_error": 0.069, "cells": 128, "mean_from_the_stack_with_no_layer": 0.173}, "r2SCAN": {"vacuum_step_hafnia_less_silica_eV": -0.295, "slab_gap_eV": 2.16, "highest_filled_state_shares": {"O": 0.95, "Si": 0.0, "Hf": 0.05, "In": 0.0, "Ga": 0.0}, "lowest_empty_state_shares": {"O": 0.51, "Si": 0.05, "Hf": 0.01, "In": 0.4, "Ga": 0.03}, "threshold_shift_V": -0.671, "largest_force_left_eV_per_angstrom": 0.051, "dopants": {"Ga": {"effective_coordination_number": 3.99, "oxygen_bond_angstrom": 1.861, "share_of_its_oxygens_on_Si": 0.6, "share_of_its_oxygens_on_Hf": 0.4}, "In": {"effective_coordination_number": 4.64, "oxygen_bond_angstrom": 2.138, "share_of_its_oxygens_on_Si": 0.65, "share_of_its_oxygens_on_Hf": 0.53}}, "Si_O_Si_bridges": 39, "oxygens_on_one_Si": 18, "O_O_bonds": 0}, "HSE06_on_that_structure": {"vacuum_step_hafnia_less_silica_eV": -0.35, "slab_gap_eV": 3.184}, "structure_from_the_learned_potentials": {"cell_angstrom": [10.5, 10.5, 29.0], "elements": "O Si Si Si O O O Si O O O O O O O Si O O Si Si O O Si O O Si O O Si O Si O Si O Si O O O Si O O O O O Si Si O O O Si O O O O Si O O Si O O O O O Si O Si O Si Si Si O O O O Hf O O O Hf Hf O Hf O Hf Hf O O Hf O O O O Hf O O O O Hf Hf O O O Hf O O Hf O O O O Hf O Hf Hf O O Hf Hf Hf O O O O O O O O O Hf O O Hf Hf Hf Hf O O O O Hf O O O O O O In O O In In In O O O Ga O O Ga O Ga O O Ga", "tags": "00010101100101010011101101110001011110000001000010010101011110101100010112121211111222221212111212222222112122211212121121221211112122121122211111111111111111111111", "positions_angstrom": [[7.743, 0.365, 5.673], [9.655, 6.299, 8.292], [7.18, 1.645, 6.548], [9.309, 6.966, 14.299], [1.966, 5.513, 5.875], [3.081, 3.85, 9.942], [10.245, 7.582, 7.507], [1.965, 9.004, 10.339], [0.827, 10.107, 10.924], [6.762, 8.245, 5.479], [7.498, 1.3, 8.126], [9.326, 1.116, 10.462], [8.402, 5.485, 7.642], [5.027, 8.881, 15.06], [0.429, 5.288, 8.214], [9.826, 2.268, 14.44], [3.124, 0.401, 6.9], [3.268, 7.054, 7.638], [5.572, 1.348, 12.656], [3.87, 3.756, 11.392], [10.304, 8.114, 14.987], [9.973, 4.476, 5.922], [5.223, 6.564, 11.274], [4.957, 10.333, 12.726], [5.882, 6.712, 7.466], [3.486, 5.749, 16.521], [7.274, 9.962, 10.186], [7.061, 1.267, 11.971], [1.796, 0.036, 7.77], [5.55, 1.588, 6.349], [4.544, 6.226, 8.224], [1.532, 7.551, 10.806], [3.195, 3.532, 8.316], [9.396, 6.682, 9.838], [1.116, 3.474, 12.24], [0.298, 4.722, 11.691], [2.675, 3.831, 12.479], [1.057, 1.199, 8.664], [6.973, 10.341, 8.675], [4.412, 6.795, 5.34], [4.245, 4.676, 7.842], [9.366, 8.758, 5.488], [4.045, 2.17, 8.425], [4.881, 5.011, 11.624], [7.913, 9.271, 6.068], [8.308, 4.665, 6.244], [7.144, 5.593, 5.441], [2.264, 9.379, 8.815], [0.588, 2.908, 13.667], [2.872, 6.86, 6.06], [5.365, 10.351, 8.317], [4.633, 6.694, 9.768], [7.734, 9.245, 7.717], [3.331, 9.486, 11.018], [6.051, 6.814, 5.854], [1.055, 2.242, 11.149], [7.751, 3.126, 6.218], [8.138, 0.334, 11.254], [9.675, 2.471, 16.084], [4.706, 2.377, 11.72], [3.41, 4.141, 16.357], [1.903, 3.441, 7.304], [9.812, 7.252, 12.644], [0.908, 4.65, 6.781], [4.558, 7.635, 12.37], [3.9, 9.139, 12.462], [0.64, 10.018, 6.799], [0.274, 8.526, 6.307], [4.538, 0.976, 7.467], [0.447, 1.097, 10.224], [1.712, 7.989, 5.67], [8.751, 9.617, 12.194], [6.705, 3.814, 19.99], [2.186, 5.859, 21.839], [0.197, 2.55, 19.443], [10.159, 2.363, 21.633], [0.842, 0.513, 19.996], [2.187, 9.359, 21.842], [5.756, 0.07, 16.09], [5.94, 4.753, 18.364], [1.541, 2.031, 17.976], [9.603, 5.973, 19.56], [0.858, 7.173, 19.886], [3.652, 9.358, 23.24], [6.317, 0.615, 22.138], [7.432, 2.366, 21.84], [4.904, 5.864, 21.655], [6.317, 7.613, 22.138], [8.458, 2.782, 13.815], [4.947, 0.612, 23.612], [4.012, 4.79, 19.023], [7.763, 4.115, 23.656], [9.646, 9.795, 19.583], [3.432, 7.885, 19.592], [1.112, 4.292, 20.014], [7.429, 9.364, 21.843], [2.31, 6.271, 17.545], [3.652, 2.357, 23.24], [8.909, 2.363, 23.22], [10.201, 7.613, 23.587], [7.761, 0.616, 23.655], [10.158, 5.862, 21.632], [3.651, 5.858, 23.237], [4.904, 9.363, 21.656], [8.992, 1.256, 19.251], [3.536, 2.487, 17.486], [2.504, 7.607, 23.656], [7.168, 1.313, 17.153], [2.504, 4.108, 23.655], [4.948, 7.609, 23.613], [1.072, 0.608, 22.12], [7.593, 5.919, 18.787], [2.674, 6.108, 19.62], [1.072, 4.108, 22.118], [3.511, 0.405, 18.842], [2.504, 0.608, 23.66], [7.025, 1.99, 19.147], [8.909, 5.862, 23.22], [5.993, 6.976, 15.203], [5.673, 9.309, 17.708], [10.203, 4.11, 23.588], [8.884, 7.897, 19.701], [10.2, 0.613, 23.588], [4.948, 4.112, 23.614], [6.119, 7.91, 19.97], [4.905, 2.365, 21.657], [8.365, 9.578, 17.955], [0.246, 9.756, 17.845], [4.708, 9.387, 19.545], [7.424, 7.22, 16.458], [2.187, 2.357, 21.842], [7.274, 7.911, 18.332], [1.072, 7.609, 22.118], [8.908, 9.362, 23.22], [8.831, 0.404, 16.498], [7.431, 5.863, 21.841], [5.03, 6.185, 16.98], [9.397, 3.905, 18.727], [7.762, 7.613, 23.654], [6.317, 4.114, 22.138], [10.157, 9.363, 21.633], [7.084, 4.117, 16.708], [5.352, 2.722, 18.185], [4.044, 1.125, 16.234], [10.105, 0.602, 14.514], [5.989, 5.306, 14.265], [0.211, 9.484, 13.334], [6.201, 0.476, 20.02], [2.268, 9.166, 16.611], [0.794, 7.768, 17.034], [9.102, 4.584, 16.715], [6.756, 3.514, 14.705], [2.579, 9.138, 13.525], [3.367, 6.693, 15.182], [7.576, 10.166, 15.285], [7.991, 7.879, 12.134], [7.771, 7.492, 13.953], [10.061, 6.272, 17.607], [1.87, 0.091, 18.197], [5.72, 1.784, 14.21], [0.165, 6.387, 11.105], [9.463, 5.508, 14.872], [6.79, 6.949, 11.237], [3.223, 8.55, 15.227]]}, "structure_after_r2SCAN": {"cell_angstrom": [10.5, 10.5, 29.0], "elements": "O Si Si Si O O O Si O O O O O O O Si O O Si Si O O Si O O Si O O Si O Si O Si O Si O O O Si O O O O O Si Si O O O Si O O O O Si O O Si O O O O O Si O Si O Si Si Si O O O O Hf O O O Hf Hf O Hf O Hf Hf O O Hf O O O O Hf O O O O Hf Hf O O O Hf O O Hf O O O O Hf O Hf Hf O O Hf Hf Hf O O O O O O O O O Hf O O Hf Hf Hf Hf O O O O Hf O O O O O O In O O In In In O O O Ga O O Ga O Ga O O Ga", "tags": "00010101100101010011101101110001011110000001000010010101011110101100010112121211111222221212111212222222112122211212121121221211112122121122211111111111111111111111", "positions_angstrom": [[7.743, 0.365, 5.673], [9.655, 6.299, 8.292], [7.18, 1.645, 6.548], [9.415, 7.012, 14.155], [1.966, 5.513, 5.875], [3.086, 3.86, 9.926], [10.245, 7.582, 7.507], [2.084, 8.966, 10.335], [0.971, 10.085, 10.96], [6.762, 8.245, 5.479], [7.498, 1.3, 8.126], [9.434, 1.089, 10.424], [8.402, 5.485, 7.642], [5.133, 8.899, 14.83], [0.429, 5.288, 8.214], [9.978, 2.303, 14.324], [3.124, 0.401, 6.9], [3.268, 7.054, 7.638], [5.689, 1.383, 12.516], [3.973, 3.772, 11.324], [10.407, 8.164, 14.839], [9.973, 4.476, 5.922], [5.356, 6.56, 11.2], [5.094, 10.371, 12.574], [5.882, 6.712, 7.466], [3.585, 5.77, 16.257], [7.326, 9.949, 10.165], [7.179, 1.319, 11.848], [1.796, 0.036, 7.77], [5.55, 1.588, 6.349], [4.544, 6.226, 8.224], [1.652, 7.502, 10.739], [3.195, 3.532, 8.316], [9.454, 6.696, 9.843], [1.268, 3.479, 12.21], [0.435, 4.662, 11.552], [2.822, 3.854, 12.447], [1.057, 1.199, 8.664], [6.973, 10.341, 8.675], [4.412, 6.795, 5.34], [4.245, 4.676, 7.842], [9.366, 8.758, 5.488], [4.045, 2.17, 8.425], [5.009, 5.002, 11.503], [7.913, 9.271, 6.068], [8.308, 4.665, 6.244], [7.144, 5.593, 5.441], [2.264, 9.379, 8.815], [0.769, 3.003, 13.668], [2.872, 6.86, 6.06], [5.365, 10.351, 8.317], [4.647, 6.727, 9.746], [7.734, 9.245, 7.717], [3.502, 9.393, 10.918], [6.051, 6.814, 5.854], [1.188, 2.173, 11.202], [7.751, 3.126, 6.218], [8.234, 0.32, 11.203], [9.763, 2.501, 15.949], [4.808, 2.385, 11.572], [3.527, 4.165, 16.096], [1.903, 3.441, 7.304], [9.966, 7.253, 12.515], [0.908, 4.65, 6.781], [4.773, 7.641, 12.329], [4.072, 9.134, 12.388], [0.64, 10.018, 6.799], [0.274, 8.526, 6.307], [4.538, 0.976, 7.467], [0.547, 1.073, 10.25], [1.712, 7.989, 5.67], [8.873, 9.595, 12.086], [6.799, 3.888, 19.724], [2.309, 5.937, 21.563], [0.316, 2.612, 19.177], [10.282, 2.442, 21.356], [0.966, 0.571, 19.72], [2.31, 9.437, 21.566], [5.887, 0.115, 15.84], [6.039, 4.806, 18.093], [1.653, 2.082, 17.701], [9.694, 6.033, 19.322], [0.974, 7.26, 19.578], [3.776, 9.436, 22.963], [6.44, 0.693, 21.861], [7.555, 2.444, 21.564], [5.027, 5.942, 21.379], [6.44, 7.691, 21.861], [8.635, 2.786, 13.623], [5.07, 0.69, 23.336], [4.138, 4.872, 18.762], [7.886, 4.193, 23.38], [9.75, 9.85, 19.329], [3.548, 7.953, 19.341], [1.233, 4.358, 19.736], [7.552, 9.443, 21.566], [2.435, 6.294, 17.31], [3.775, 2.436, 22.963], [9.032, 2.441, 22.944], [10.325, 7.692, 23.31], [7.884, 0.694, 23.379], [10.281, 5.94, 21.356], [3.774, 5.936, 22.961], [5.027, 9.442, 21.38], [9.11, 1.311, 18.986], [3.657, 2.494, 17.212], [2.627, 7.686, 23.379], [7.261, 1.335, 16.908], [2.628, 4.186, 23.379], [5.071, 7.688, 23.336], [1.196, 0.686, 21.844], [7.705, 5.97, 18.508], [2.803, 6.166, 19.376], [1.196, 4.186, 21.841], [3.634, 0.488, 18.582], [2.627, 0.686, 23.384], [7.144, 2.066, 18.886], [9.032, 5.94, 22.943], [6.132, 7.013, 14.928], [5.782, 9.346, 17.446], [10.326, 4.188, 23.312], [8.983, 7.947, 19.451], [10.323, 0.691, 23.312], [5.071, 4.19, 23.337], [6.23, 7.972, 19.701], [5.028, 2.443, 21.38], [8.457, 9.63, 17.734], [0.337, 9.834, 17.579], [4.824, 9.456, 19.279], [7.553, 7.254, 16.192], [2.31, 2.435, 21.565], [7.382, 7.958, 18.073], [1.195, 7.687, 21.841], [9.031, 9.441, 22.944], [8.947, 0.436, 16.287], [7.554, 5.942, 21.564], [5.136, 6.223, 16.679], [9.469, 3.948, 18.53], [7.886, 7.691, 23.378], [6.44, 4.192, 21.862], [10.281, 9.441, 21.356], [7.206, 4.14, 16.473], [5.462, 2.781, 17.912], [4.151, 1.138, 15.963], [10.271, 0.647, 14.358], [6.128, 5.334, 14.0], [0.36, 9.513, 13.213], [6.329, 0.547, 19.742], [2.439, 9.192, 16.481], [0.936, 7.819, 16.904], [9.205, 4.643, 16.527], [6.934, 3.566, 14.475], [2.718, 9.159, 13.39], [3.394, 6.706, 14.928], [7.712, 10.196, 15.047], [8.178, 7.827, 11.901], [7.891, 7.514, 13.724], [10.178, 6.316, 17.383], [1.978, 0.154, 17.955], [5.855, 1.833, 14.056], [0.295, 6.345, 11.052], [9.564, 5.535, 14.677], [6.92, 6.914, 11.055], [3.346, 8.55, 15.085]]}, "run_times": ["melt and quench of 2 cells with the learned potential PET-MAD, 64 runs (164 atoms): 2,065 to 4,685 s each on 4 vCPUs (AMD EPYC, Intel Xeon).", "r²SCAN relaxation, 128 runs (164 atoms): 97 to 764 s each on 16 vCPUs (AMD EPYC, Intel Xeon).", "HSE06 single point, 4 runs (164 atoms): 404 to 773 s each on 16 vCPUs (AMD EPYC, Intel Xeon)."]}